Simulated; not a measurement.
{"formula": "LaOBr", "space_group": "P4/nmm", "property": "relaxed structure and ground state", "method": {"name": "vdW-DF3-opt2", "program": "VASP 6.6.1", "in_general": "The crystal is relaxed with density functional theory in VASP, a plane-wave PAW code, using vdW-DF3-opt2, a nonlocal van der Waals functional, with spin. DFT starts from a learned potential's guess (PET-MAD or PET-OMat) where that lies near the starting structure, and from the starting structure too where the guess goes far. A few collinear magnetic orders are tried wherever a moment survives, and the relaxation keeps the starting symmetry unless such an order lowers it. All this is at 0 K, for perfectly ordered crystals, without zero-point energy, spin–orbit coupling or a Hubbard U. VASP gives the energies, forces and stresses, and our own optimiser moves the atoms and the cell, with the stress corrected for the finite cutoff."}, "values": {"volume_Å3_per_atom": 20.99, "density_g_per_cm3": 6.19, "formation_energy_eV_per_atom": -3.155, "band_gap_eV": 3.58, "least_direct_gap_eV": 3.58, "magnetic_order": "none"}, "structure": {"origin_choice": 2, "cell": {"a": 4.137, "c": 7.359}, "sites": [["La", "2c", 0.25, 0.25, 0.1626], ["O", "2a", 0.75, 0.25, 0], ["Br", "2c", 0.25, 0.25, 0.6356]], "relaxed_in": "vdW-DF3-opt2", "starting_structure": "a measured one from the Crystallography Open Database", "before_relaxation": {"space_group": "P4/nmm", "origin_choice": 2, "cell": {"a": 4.159, "c": 7.392}, "sites": [["La", "2c", 0.25, 0.25, 0.1622], ["O", "2a", 0.75, 0.25, 0], ["Br", "2c", 0.25, 0.25, 0.6349]]}}, "measured": ["Measured at an unlisted temperature: a = 4.159 Å and c = 7.392 Å (Haeuseler and Jung, Materials Research Bulletin 21, 1291, 1986; COD 1530049). The relaxed volume is 1.5% smaller. In the measured cell, the relaxed fractional coordinates put every atom within 0.01 Å of its measured place."], "notes_on_the_results": {"notes": ["Relaxed LaOBr: space group P4/nmm, 6 atoms in the primitive cell, 20.99 Å³ per atom, 6.19 g/cm³", "Neighbours: La has 4 O at 2.39 Å and 5 Br (4 at 3.28 and 1 at 3.48 Å) [1 more Br at 3.88 Å]. O has 4 La at 2.39 Å. Br has 5 La (4 at 3.28 and 1 at 3.48 Å). The shortest La–La distance is 3.78 Å.", "Formation energy: −3.155 eV per atom, from double hcp La (space group P6_3/mmc), O₂ molecules and solid Br₂ (space group Cmce).", "Magnetism: no moments survive from a start with parallel spins.", "Band gap (vdW-DF3-opt2): 3.58 eV, direct, at Γ."]}, "run_times": {"this_calculation": ["VASP, vdW-DF3-opt2 single point, 2 runs (6 atoms): 37 s (75 k-points, spin-polarised, light settings) and 46 s (150 k-points) on 16 vCPUs (AMD EPYC).", "The learned potential PET-OMat, finite-difference Hessian to precondition DFT's relaxation (6 atoms): 8 s on 4 vCPUs (Intel Xeon).", "VASP, vdW-DF3-opt2 relaxation (6 atoms, 75 k-points, 6 steps): 4.8 min on 16 vCPUs (Intel Xeon).", "VASP, vdW-DF3-opt2 single point with band energies (6 atoms, 64 k-points, bands at 69 k-points): 54 s on 16 vCPUs (AMD EPYC).", "Together these used 1.9 vCPU-hours."]}}